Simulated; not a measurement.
{"formula": "Cr5SiB2", "space_group": "I4/mcm", "property": "magnetocrystalline anisotropy and orbital moments", "method": {"name": "r²SCAN with spin–orbit coupling, in the projected form, by second variation, summed by tetrahedra, without the spins' canting", "program": "dft", "known_error": "On 20 ferromagnetic metals in our tests, given their measured structures and orders, it had the measured easy direction for 16 and the anisotropy constant within a factor of two for 10, but another order can reverse its sign. r²SCAN has no unique form for spins that can tilt. On 60 random magnets with small cells, in the DFT code but with smearing, older PAW data and coarser k-meshes, the spin–orbit part in its multicollinear form, which we trust less, differed from the projected form's by a median of 21%, and had the other sign for 6."}, "notes": ["The anisotropy is for 0 K, and includes the dipolar energy. We haven't tested the orbital moments against measurements.", "The remaining notes are on the crystal's structure and ground state.", "r²SCAN puts the magnetic metals Cr, Fe and Co too low in energy beside many of their compounds, so one that has been made can seem unstable, most of all where that element is among its competing phases.", "r²SCAN can give a metal moments that are too large, or that the real one lacks, and can choose the wrong order."], "structure": {"cell": {"a": 5.675, "c": 10.379}, "sites": [["Cr", "4c", 0, 0, 0], ["Cr", "16l", 0.1695, 0.6695, 0.1358], ["Si", "4a", 0, 0, 0.25], ["B", "8h", 0.3821, 0.8821, 0]], "relaxed_in": "r²SCAN", "starting_structure": "a calculated one from the Materials Project"}, "values": {"anisotropy_constant_MJ_per_m3": -0.73, "anisotropy_energy_meV_per_magnetic_atom": -0.076, "easy_plane_at_right_angles_to": "c", "direction_is_clear_of_the_k_point_error": true, "orbital_moments_μB": {"spins along c": {"Cr1": -0.003, "Cr2": -0.002}, "spins along a": {"Cr1": -0.003, "Cr2": -0.003}}}, "ground_state": {"method": "r²SCAN", "program": "dft", "energy_above_hull_meV_per_atom": 27, "magnetic_order": "antiferromagnetic"}, "notes_on_the_results": {"notes": ["In the calculated order, spins are opposed in all of the Cr1–Cr2 pairs at 2.54 Å and in all of the Cr2–Cr2 pairs at 2.70 Å. An element's sites are numbered as they come in the structure. The real crystal's pattern can be another.", "Spin–orbit coupling is added to the collinear state by second variation. In r²SCAN the spin moments within atomic spheres are Cr1 ±1.20, Cr2 ±1.63, B ±0.09 μB.", "The spins lie in the plane at right angles to c. Along c they cost 0.076 meV per magnetic atom more, so K = −0.73 MJ/m³, to within about 0.01 from the k-points and how they are summed.", "In meV per magnetic atom, the energy along a less that along c is made of −0.050 from spin–orbit coupling in second variation with smearing, +0.001 from removing the smearing and −0.027 from the dipolar fields between the atoms (without a sample's shape). Half the change in each element's spin–orbit energy is Cr −0.048, Si −0.003, B +0.000. That splits what two elements cause together equally between them, and would add up to the first part if second order were exact.", "Orbital moments are means over a site's atoms, projected on orthogonalised (Löwdin) atomic orbitals, in second variation, and positive where parallel to the atom's spin.", "The dipolar part is summed over the spin density of the run without spin–orbit coupling. It leaves out each atom's field on itself, taking an atom to be all the points that lie nearest to it. With touching spheres as the atoms, it would be −0.026 meV per magnetic atom, in place of −0.027.", "In its projected form, r²SCAN sees the spin density only along the direction that is being tested, so a tilt of the spins away from that direction has no exchange field. Symmetry lets the spins cant when they lie along some of these directions. The projected form leaves out the energy of that canting, which can exceed the whole anisotropy, and reverse its sign.", "The finest k-mesh has 1,024 points. The directions' energies are summed on it by tetrahedra, which have no smearing but converge more slowly with the k-mesh. The density, the spin and orbital moments and the elements' shares have a Gaussian smearing of 0.1 eV. The PAW data and the cutoff, of 528 eV, are the defaults of the DFT code."]}, "run_times": {"this_property": ["r²SCAN single point (32 atoms, 128 k-points, spin-polarised): 74 s on 8 vCPUs (Intel Xeon).", "NumPy and SciPy, dipolar sum over the spin density: 25 s on 8 vCPUs (Intel Xeon).", "r²SCAN single point with force-theorem magnetic anisotropy, continued from the converged state, 2 runs (32 atoms, 128 k-points, spin-polarised): 3.9 min and 13 min (1,024-point k-mesh for the non-self-consistent bands) on 8 vCPUs (Intel Xeon).", "Together these used 2.5 vCPU-hours."]}}